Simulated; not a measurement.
{"material": "amorphous Si₆₈Ca₂₀B₁₂ oxynitride with 60% N", "nominal_atomic_percent": {"B": 5.13, "Ca": 8.55, "N": 34.34, "O": 22.89, "Si": 29.08}, "how_its_cells_were_made": "The learned potential PET-MAD-S 1.6 cooled 6 melts of about 99 atoms (starting temperature 3700 to 4200 K) at 100 to 120 K/ps, with its pressure corrected to DFT's, to 45% of their starting temperature, and then to 300 K in a few ps. VASP, in r²SCAN+rVV10 without spin, then relaxed each glass's atoms and volume at 0 K. Springs kept the hot anions from pairing. So fast a quench leaves more disorder than a real glass has, and the composition may really crystallise or unmix.", "caution": "Some of these results are doubtful; see the notes after them.", "cell": "Number 3 of 6. One cell's values scatter about the glass's.", "atoms_in_the_cell": {"B": 5, "Ca": 9, "N": 35, "O": 24, "Si": 30}, "structure": {"method": "A learned potential's quench, last relaxed in r²SCAN+rVV10 by our DFT code.", "cubic_cell_side_angstrom": 10.813, "positions_angstrom": {"B": [[1.76, 6.93, 10.4], [6.96, 6.26, 9.81], [4.94, 6.45, 6.09], [1.66, 0.45, 5.41], [7.98, 9.65, 5.09]], "Ca": [[10.3, 6.56, 1.48], [2.67, 4.54, 6.33], [4.96, 5.4, 3.59], [9.3, 6.96, 6.92], [7.36, 8.97, 2.52], [4.74, 3.46, 9.17], [6.57, 3.33, 6.07], [1.42, 0.98, 8.59], [0.01, 9.11, 3.69]], "N": [[1.55, 9.84, 9.8], [7.61, 1.57, 3.16], [8.79, 1.64, 10.33], [9.29, 3.99, 7.48], [5.62, 6.8, 9.81], [2.03, 0.75, 3.99], [0.31, 5.32, 5.85], [9.17, 4.3, 10.46], [7.33, 6.09, 0.43], [7.52, 0.43, 8.57], [0.52, 7.29, 10.27], [4.64, 1.04, 4.86], [8.62, 9.61, 6.41], [9.81, 2.65, 1.73], [0.56, 10.71, 1.54], [7.13, 3.09, 1.25], [4.67, 1.98, 2.34], [8.0, 1.42, 5.82], [2.33, 1.02, 6.52], [10.79, 8.51, 7.78], [4.09, 9.04, 3.93], [9.63, 3.19, 4.56], [1.59, 2.52, 2.14], [8.72, 5.0, 2.51], [9.99, 0.45, 7.84], [3.04, 3.44, 4.27], [9.71, 9.7, 10.13], [2.95, 0.9, 0.39], [5.62, 1.45, 10.42], [3.0, 3.65, 10.7], [9.76, 7.0, 4.04], [1.6, 7.36, 4.0], [3.04, 6.48, 10.58], [4.7, 10.24, 6.73], [0.51, 4.84, 3.13]], "O": [[4.95, 5.21, 1.09], [7.71, 5.82, 8.75], [10.19, 0.89, 3.69], [8.52, 0.05, 1.41], [5.53, 5.28, 6.08], [7.09, 3.25, 8.95], [3.76, 5.47, 8.2], [8.34, 5.29, 5.37], [2.79, 5.13, 2.2], [8.72, 9.65, 4.01], [5.23, 7.61, 6.75], [5.1, 10.3, 1.58], [3.67, 8.24, 8.66], [5.15, 7.78, 1.69], [2.76, 8.53, 6.24], [6.58, 9.66, 4.8], [3.81, 6.51, 5.18], [6.16, 3.69, 3.89], [0.67, 2.38, 10.36], [0.55, 10.34, 5.65], [2.77, 9.13, 1.44], [9.61, 8.59, 1.73], [4.59, 2.35, 7.29], [6.96, 6.81, 3.51]], "Si": [[0.29, 8.8, 9.4], [2.95, 7.9, 4.75], [0.41, 6.19, 4.37], [7.98, 4.56, 1.01], [3.55, 1.84, 3.78], [5.7, 6.61, 0.71], [9.1, 0.22, 9.31], [4.08, 8.74, 7.18], [6.27, 2.61, 2.74], [8.34, 6.09, 3.88], [9.91, 3.85, 3.01], [4.05, 6.73, 9.12], [2.1, 2.41, 0.52], [9.72, 4.33, 5.89], [8.82, 1.64, 4.39], [3.34, 5.03, 0.7], [0.78, 1.09, 2.84], [9.96, 2.82, 0.03], [4.2, 9.09, 2.19], [5.06, 10.18, 5.0], [4.01, 1.05, 6.5], [8.31, 1.71, 1.6], [1.97, 10.28, 0.52], [1.98, 3.95, 3.06], [8.32, 0.41, 7.05], [10.36, 9.84, 6.88], [7.07, 1.69, 9.65], [9.85, 9.99, 0.99], [8.45, 4.29, 8.83], [4.65, 1.0, 0.89]]}}, "density": {"method": "The volume that VASP's r²SCAN+rVV10 gave after the learned potential's quench.", "known_error": "It was 4% from the measured density (root mean square) in 45 oxide glasses and dense films.", "g_per_cm3": 2.8}, "thermal_conductivity": {"method": "Calculated by the harmonic theory of Allen and Feldman, in r²SCAN+rVV10 without spin, by our plane-wave PAW DFT code. That relaxed the cell's atoms again at its volume, to 0.003 eV/Å, and found its force constants by perturbation theory, at 500 eV and Γ. They were interpolated to 4×4×4 wavevectors, with the long-ranged forces of the Born charges. A mode's diffusivity sums its couplings to the others by the heat flux, and we gave that sum's delta function a Gaussian's standard deviation of 1.6 meV, which is four spacings of the lower half of the modes. The modes have Bose–Einstein statistics, and the structure is frozen at every temperature. Anharmonicity, the long free paths of sound waves, any electrons' heat and a film's interfaces are left out.", "known_error": "It usually reads low, and it failed its check on films. For about 55 bulk oxide glasses at room temperature, it gave a median 0.8 of the measured value, and 0.65 to 1.1 for eight in ten. About a quarter of those were measured as diffusivities, which we multiplied by our own heat capacities. For 19 oxide and nitride films the median was 0.8 too, but that range was 0.5 to 1.6, and it predicted the changes between one laboratory's films no better than assuming none. In–Zn and In–Ga–Zn oxides read 0.45 to 0.75, and no oxide of Hf or Zr could be checked. Other temperatures are nearly unchecked, and the cold values can be much lower still, as Si₃N₄'s was at 100 K.", "at_300_k_w_per_m_k": 0.92, "along_x_y_and_z_at_300_k_w_per_m_k": [0.923, 0.842, 0.994], "by_temperature_w_per_m_k": {"100 K": 0.401, "150 K": 0.595, "200 K": 0.737, "250 K": 0.841, "300 K": 0.92, "400 K": 1.03, "500 K": 1.09, "600 K": 1.13}}, "dielectric_response": {"method": "Perturbation theory in r²SCAN+rVV10 by our DFT code, on a shifted 2×2×2 mesh, with the ions' part from the harmonic modes at Γ. One soft mode can dominate that part in a cell.", "known_error": "These weren't themselves checked against measurements. In 356 oxide cells both constants were a median 2% above those of a method in VASP, whose static constant erred by about 25% against measured oxides. That one was 1.6 to 1.8 times too high for five of nine films with much La or Zr, and only 0.4 to 0.6 of the four highest measured constants, those of Nb₂O₅, SrTa₂O₆, LaLuO₃ and a bismuth borate.", "electronic_dielectric_constant": 3.37, "static_dielectric_constant": 9.04, "mean_born_charges_e": {"B": 2.07, "Ca": 2.45, "N": -2.27, "O": -1.94, "Si": 3.12}}, "notes_on_the_results": {"caution": ["In this cell, as last relaxed in r²SCAN+rVV10 by our DFT code, boron has only two neighbours within 2 Å at 1 of 5 sites. The learned potential's fast quench often leaves such atoms, which a real glass needn't have. In r²SCAN+rVV10, cells with them typically have a harmonic mode at 1,800 to 2,100 cm⁻¹, which cells without them lack."]}, "run_times": ["r²SCAN+rVV10 relaxation, perturbation theory with a field and Allen–Feldman sums in our DFT code (103 atoms): 452 s on 16 vCPUs (AMD EPYC)."]}